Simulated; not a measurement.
{"material": "VIr on 3C-SiC(001)", "family": "contacts to silicon carbide", "design": {"semiconductor": "3C-SiC", "face": "(001)", "contact": "VIr"}, "name": "VIr on 3C-SiC(001)", "semiconductor": "3C-SiC", "semiconductor_face": "(001)", "contact": "VIr", "contact_structure": "relaxed from COD 2310206", "contact_space_group": "Cmmm", "spin": "none, so any magnetic order is left out", "terminating_element": null, "segregated_element": null, "method": "Periodic cells of alternating semiconductor and contact, each with two interfaces and its own orientation of the contact, which takes the strain. The learned potential PET-MAD chose each cell's endings and arrangement. Our DFT code then relaxed all but the semiconductor's middle in r²SCAN (PAW, 480 eV). A barrier joins r²SCAN's Fermi level to the bulk's HSE06 band edges through the electrostatic potential in that middle, with spin–orbit coupling in the valence edge. It and the interface energy are means of the cell's two interfaces. The interface energy is against the bulk semiconductor and the strained contact, whose strain energy is the learned potential's, at the chemical potentials given, which are in the middle of any range that is left free, and against the pure element for any added atoms. That with no reservoir has each cell at the potentials that favour it least, of those that the two crystals allow. A relaxation has settled once its forces are under 0.12 eV/Å and the next step promises under 0.03 eV, or once they are under 0.35 eV/Å and two steps have gained under 0.03 eV.", "check_against_measurements": {"summary": "This method failed its comparison with measurements on such contacts. Against 8 published barriers of cleanly laid or reacted contacts on bare 6H-SiC, it was 0.39 eV off (root mean square), and 0.18 eV too high on average. Seven more, on oxygen-covered 3C-SiC, were 0.71 eV too low. Over all 15, the difference between two contacts was 0.51 eV off, which is worse than the 0.41 eV of predicting none, and had the right sign in only 12 of 23 pairs that differ by 0.2 eV or more. Most compounds, and interface energies, are unchecked. The calculated gaps are 0.11 to 0.14 eV under the measured ones in Hara's thesis (Kyoto University). So these values are this method's, and aren't known to be a real contact's.", "properties": {}}, "notes": ["every interface is clean and at 0 K; the search lets the outer 3 to 4 Å of each crystal mix, which for a reactive metal can take up most or all of the contact, as that may be only 11 Å thick", "the search is short and can miss the lowest arrangement, and the barriers have no image lowering or band bending", "the k-mesh is shifted to leave out the zone's centre, so states at a band's very edge aren't sampled; a negative barrier means that the Fermi level lies in the band, and its size is rough", "VASP supplied the band edges' small steps from the k-mesh to the true extrema, and the spin–orbit shift"], "caution": "Some of these results are doubtful; see the notes after them.", "electron_barrier_eV": 0.74, "hole_barrier_eV": 1.48, "hse06_band_gap_eV": 2.22, "interface_energy_J_per_m2": 1.67, "interface_energy_with_no_reservoir_J_per_m2": 2.22, "values_are": "means over the cells", "cells_without_a_result": 0, "barrier_standard_error_eV": 0.16, "barrier_standard_error_is": "from the 0.27 eV by which such a contact's cells usually scatter", "chemical_potentials_against_the_elements_eV": {"Si": -0.36, "C": -0.36, "V": -0.61, "Ir": -0.61}, "cells": [{"contact_face": "(021)", "contact_strains_percent": [1.1, -0.7], "area_angstrom2": 75.8, "formula": "C72Ir36Si81V35", "electron_barrier_eV": 0.65, "hole_barrier_eV": 1.58, "interface_energy_J_per_m2": 1.7, "k_mesh": [4, 4, 1], "largest_force_eV_per_angstrom": 0.035, "relaxation_settled": true, "thickest_mixed_layer_angstrom": 0.6, "contact_atoms": 71, "contact_atoms_over_3.6_angstrom_from_the_semiconductors": 44, "structure_from_the_learned_potential": {"lattice_angstrom": [[-6.157, 6.157, 0.0], [-3.079, -9.236, 0.0], [-0.875, 4.976, 34.542]], "species": ["Ir", "Ir", "V", "Ir", "V", "V", "V", "V", "V", "Ir", "Ir", "Ir", "Ir", "Ir", "V", "V", "V", "Ir", "V", "V", "V", "Ir", "Ir", "Ir", "Si", "Si", "Si", "Si", "Si", "Si", "Si", "Si", "C", "C", "C", "C", "C", "C", "C", "C", "Si", "Si", "Si", "Si", "Si", "Si", "Si", "Si", "C", "C", "C", "C", "C", "C", "C", "C", "Si", "Si", "Si", "Si", "Si", "Si", "Si", "Si", "C", "C", "C", "C", "C", "C", "C", "C", "Si", "Si", "Si", "Si", "Si", "Si", "Si", "Si", "C", "C", "C", "C", "C", "C", "C", "C", "Si", "Si", "Si", "Si", "Si", "Si", "Si", "Si", "C", "C", "C", "C", "C", "C", "C", "C", "Si", "Si", "Si", "Si", "Si", "Si", "Si", "Si", "C", "C", "C", "C", "C", "C", "C", "C", "Si", "Si", "Si", "Si", "Si", "Si", "Si", "Si", "C", "C", "C", "C", "C", "C", "C", "C", "Si", "Si", "Si", "Si", "Si", "Si", "Si", "Si", "C", "C", "C", "C", "C", "C", "C", "C", "Si", "Si", "Si", "Si", "Si", "Si", "Si", "Si", "C", "C", "C", "C", "C", "C", "C", "C", "Si", "Si", "Si", "Si", "Si", "Si", "Si", "Si", "Ir", "Ir", "V", "Ir", "V", "V", "Ir", "V", "V", "Ir", "Ir", "Si", "Ir", "Ir", "Ir", "V", "V", "V", "V", "V", "Ir", "V", "Ir", "Ir", "Ir", "Ir", "Ir", "V", "V", "V", "V", "V", "V", "Ir", "Ir", "Ir", "Ir", "Ir", "Ir", "V", "V", "V", "V", "V", "V", "Ir", "Ir", "Ir"], "cartesian_positions_angstrom": [[-5.234, -1.411, -14.752], [-6.292, 3.718, -14.732], [-6.079, 1.095, -14.637], [-4.223, -6.547, -14.672], [-2.62, -1.599, -14.596], [-3.67, 3.538, -14.562], [-5.049, -4.036, -14.544], [-7.779, -0.639, -14.556], [-0.902, 0.092, -14.527], [-2.428, -4.227, -14.469], [-3.439, 0.905, -14.481], [-7.557, -3.223, -14.358], [-5.065, 2.441, -12.592], [-3.968, -2.644, -12.574], [-4.756, -0.132, -12.531], [-1.385, -2.973, -12.49], [-2.522, 2.144, -12.46], [-7.173, 0.579, -12.421], [-6.446, -1.872, -12.432], [-3.596, -5.179, -12.431], [-5.824, 4.902, -12.415], [-2.161, -0.462, -12.387], [-3.027, -7.736, -12.273], [-6.205, -4.548, -12.174], [-4.29, 1.655, -10.446], [-4.877, -1.656, -10.43], [-1.93, -4.694, -10.376], [-1.212, -1.449, -10.366], [-7.687, -1.571, -10.32], [-4.605, -7.668, -10.315], [-4.634, -4.65, -10.284], [-7.719, -4.578, -10.267], [-4.598, 0.007, -9.431], [-1.558, -3.076, -9.385], [-4.582, 3.08, -9.239], [-4.654, -3.084, -9.236], [-7.743, -0.01, -9.245], [-1.49, 0.024, -9.232], [-4.617, -6.164, -9.167], [-7.699, -3.063, -9.164], [-6.148, 0.021, -8.246], [-6.162, 3.055, -8.223], [-3.082, -0.007, -8.229], [-3.081, -3.056, -8.209], [-3.075, 3.078, -8.121], [-3.085, -6.16, -8.116], [-9.224, -3.066, -8.109], [-6.163, -3.071, -8.119], [-6.157, 1.535, -7.12], [-6.168, 4.591, -7.091], [-3.08, -1.529, -7.115], [-6.144, -1.502, -7.095], [-3.091, 1.513, -7.087], [-3.069, -4.588, -7.085], [-6.157, -4.615, -7.048], [-3.079, -7.691, -7.034], [-7.689, 1.546, -6.001], [-4.625, 1.532, -6.0], [-1.545, -1.544, -6.0], [-4.613, -1.526, -6.0], [-4.626, 4.609, -5.982], [-4.61, -4.606, -5.98], [-1.551, 1.532, -5.978], [-7.684, -1.524, -5.981], [-4.616, -3.066, -4.901], [-4.619, 0.002, -4.902], [-4.621, 3.07, -4.901], [-7.693, 0.012, -4.899], [-1.539, -3.078, -4.905], [-1.542, -0.008, -4.9], [-4.62, -6.154, -4.899], [-7.696, -3.076, -4.902], [-3.079, -6.157, -3.81], [-3.079, -3.079, -3.81], [-3.079, 0.0, -3.81], [-6.157, -3.079, -3.81], [-6.157, 0.0, -3.81], [-6.157, 3.079, -3.81], [0.0, 0.0, -3.81], [-6.157, -6.157, -3.81], [-3.079, -4.618, -2.721], [-3.079, -1.539, -2.721], [-3.079, 1.539, -2.721], [-6.157, -1.539, -2.721], [-6.157, 1.539, -2.721], [-6.157, 4.618, -2.721], [-3.079, -7.696, -2.721], [-6.157, -4.618, -2.721], [-7.696, -1.539, -1.633], [-1.539, -4.618, -1.633], [-1.539, -1.539, -1.633], [-4.618, -4.618, -1.633], [-4.618, -1.539, -1.633], [-4.618, 1.539, -1.633], [-7.696, -4.618, -1.633], [-1.539, 1.539, -1.633], [-7.696, 0.0, -0.544], [-1.539, -3.079, -0.544], [-1.539, 0.0, -0.544], [-4.618, -3.079, -0.544], [-4.618, 0.0, -0.544], [-4.618, 3.079, -0.544], [-7.696, -3.079, -0.544], [-4.618, -6.157, -0.544], [-6.157, -3.079, 0.544], [-6.157, 0.0, 0.544], [-6.157, 3.079, 0.544], [-3.079, -6.157, 0.544], [-3.079, -3.079, 0.544], [-3.079, 0.0, 0.544], [-6.157, -6.157, 0.544], [0.0, 0.0, 0.544], [-6.157, -1.539, 1.633], [-6.157, 1.539, 1.633], [-6.157, 4.618, 1.633], [-3.079, -4.618, 1.633], [-3.079, -1.539, 1.633], [-3.079, 1.539, 1.633], [-6.157, -4.618, 1.633], [-3.079, -7.696, 1.633], [-4.618, -4.618, 2.721], [-4.618, -1.539, 2.721], [-4.618, 1.539, 2.721], [-7.696, -1.539, 2.721], [-1.539, -4.618, 2.721], [-1.539, -1.539, 2.721], [-1.539, 1.539, 2.721], [-7.696, -4.618, 2.721], [-4.618, -3.079, 3.81], [-4.618, 0.0, 3.81], [-4.618, 3.079, 3.81], [-7.696, 0.0, 3.81], [-1.539, -3.079, 3.81], [-1.539, 0.0, 3.81], [-4.618, -6.157, 3.81], [-7.696, -3.079, 3.81], [-3.073, -6.151, 4.893], [-3.076, -3.075, 4.907], [-3.083, -0.008, 4.907], [-6.148, -3.069, 4.892], [-6.151, 0.003, 4.906], [-6.161, 3.073, 4.907], [-0.007, -0.009, 4.894], [-3.084, 3.067, 4.89], [-6.154, -4.62, 5.947], [-3.08, -7.698, 5.957], [-3.106, 1.526, 5.995], [-3.056, -4.61, 5.996], [-6.184, 4.606, 6.0], [-6.125, -1.529, 6.001], [-6.153, 1.538, 6.018], [-3.083, -1.543, 6.024], [-7.686, -4.611, 7.021], [-7.694, -1.548, 7.028], [-4.625, -4.628, 7.033], [-1.542, 1.541, 7.034], [-7.679, 1.533, 7.119], [-4.63, 1.533, 7.13], [-1.564, -1.548, 7.131], [-4.598, -1.533, 7.146], [-7.683, -3.084, 8.077], [-4.631, -6.161, 8.089], [-4.599, 3.122, 8.14], [-7.705, -0.041, 8.139], [-1.541, 0.032, 8.145], [-4.63, -3.124, 8.157], [-1.542, -3.097, 8.293], [-4.616, 0.019, 8.322], [-9.2, -3.109, 9.176], [-3.108, -6.179, 9.2], [-6.191, -3.056, 9.233], [-6.14, -6.15, 9.238], [-6.068, 3.386, 9.284], [-3.157, -3.447, 9.297], [-6.259, -0.271, 9.323], [-2.977, 0.319, 9.347], [-2.984, -7.761, 11.081], [-6.202, -4.562, 11.194], [-5.888, 4.926, 11.323], [-5.054, 2.414, 11.304], [-3.6, -5.115, 11.349], [-6.492, -1.872, 11.366], [-4.085, -2.532, 11.347], [-2.367, 2.152, 11.394], [-1.438, -2.944, 11.415], [-7.188, 0.594, 11.446], [-2.233, -0.443, 11.495], [-4.717, -0.079, 11.645], [-7.843, -2.964, 13.271], [-3.697, 1.177, 13.398], [-2.682, -3.964, 13.394], [-4.528, 3.698, 13.428], [-2.495, -6.581, 13.438], [-1.078, 0.946, 13.467], [-5.263, -3.179, 13.502], [-6.23, 1.994, 13.524], [-5.004, -5.755, 13.604], [-3.512, -1.491, 13.596], [-0.9, -1.678, 13.646], [-6.046, -0.629, 13.705], [-7.616, 0.934, 15.528], [-6.595, -4.196, 15.493], [-2.46, -0.074, 15.521], [-7.421, -1.692, 15.64], [-3.306, 2.433, 15.66], [-2.279, -2.71, 15.695], [-4.979, 0.748, 15.692], [-3.968, -4.375, 15.66], [-6.013, 5.878, 15.633], [-4.792, -1.885, 15.827], [-3.749, -7.004, 15.767], [-5.803, 3.243, 15.793], [-6.354, -0.323, 17.691], [-5.324, -5.442, 17.662], [-1.21, -1.341, 17.661], [-6.143, -2.954, 17.808], [-2.04, 1.163, 17.775], [-7.184, 2.186, 17.808], [-3.717, -0.522, 17.811], [-2.7, -5.641, 17.815], [-4.747, 4.619, 17.774], [-3.527, -3.147, 17.98], [-8.648, -2.099, 17.933], [-4.555, 1.989, 17.954]]}, "structure_relaxed_in_r2scan": {"lattice_angstrom": [[-6.157, 6.157, 0.0], [-3.079, -9.236, 0.0], [-0.891, 4.979, 34.547]], "species": ["Ir", "Ir", "V", "Ir", "V", "V", "V", "V", "V", "Ir", "Ir", "Ir", "Ir", "Ir", "V", "V", "V", "Ir", "V", "V", "V", "Ir", "Ir", "Ir", "Si", "Si", "Si", "Si", "Si", "Si", "Si", "Si", "C", "C", "C", "C", "C", "C", "C", "C", "Si", "Si", "Si", "Si", "Si", "Si", "Si", "Si", "C", "C", "C", "C", "C", "C", "C", "C", "Si", "Si", "Si", "Si", "Si", "Si", "Si", "Si", "C", "C", "C", "C", "C", "C", "C", "C", "Si", "Si", "Si", "Si", "Si", "Si", "Si", "Si", "C", "C", "C", "C", "C", "C", "C", "C", "Si", "Si", "Si", "Si", "Si", "Si", "Si", "Si", "C", "C", "C", "C", "C", "C", "C", "C", "Si", "Si", "Si", "Si", "Si", "Si", "Si", "Si", "C", "C", "C", "C", "C", "C", "C", "C", "Si", "Si", "Si", "Si", "Si", "Si", "Si", "Si", "C", "C", "C", "C", "C", "C", "C", "C", "Si", "Si", "Si", "Si", "Si", "Si", "Si", "Si", "C", "C", "C", "C", "C", "C", "C", "C", "Si", "Si", "Si", "Si", "Si", "Si", "Si", "Si", "C", "C", "C", "C", "C", "C", "C", "C", "Si", "Si", "Si", "Si", "Si", "Si", "Si", "Si", "Ir", "Ir", "V", "Ir", "V", "V", "Ir", "V", "V", "Ir", "Ir", "Si", "Ir", "Ir", "Ir", "V", "V", "V", "V", "V", "Ir", "V", "Ir", "Ir", "Ir", "Ir", "Ir", "V", "V", "V", "V", "V", "V", "Ir", "Ir", "Ir", "Ir", "Ir", "Ir", "V", "V", "V", "V", "V", "V", "Ir", "Ir", "Ir"], "cartesian_positions_angstrom": [[-5.225, -1.405, -14.738], [-6.289, 3.711, -14.725], [-6.103, 1.072, -14.634], [-4.234, -6.532, -14.65], [-2.599, -1.57, -14.607], [-3.652, 3.545, -14.559], [-5.072, -4.037, -14.557], [-7.771, -0.623, -14.574], [-0.916, 0.092, -14.531], [-2.44, -4.208, -14.46], [-3.47, 0.902, -14.477], [-7.572, -3.196, -14.355], [-5.038, 2.429, -12.6], [-3.97, -2.643, -12.567], [-4.77, -0.147, -12.523], [-1.358, -2.958, -12.513], [-2.552, 2.033, -12.468], [-7.206, 0.62, -12.402], [-6.454, -1.866, -12.476], [-3.559, -5.138, -12.442], [-5.796, 4.944, -12.466], [-2.173, -0.497, -12.37], [-3.052, -7.7, -12.267], [-6.187, -4.546, -12.185], [-4.3, 1.646, -10.436], [-4.934, -1.668, -10.414], [-1.932, -4.684, -10.355], [-1.195, -1.441, -10.357], [-7.678, -1.567, -10.333], [-4.599, -7.66, -10.31], [-4.631, -4.652, -10.286], [-7.728, -4.589, -10.289], [-4.605, -0.0, -9.42], [-1.546, -3.073, -9.368], [-4.584, 3.078, -9.236], [-4.654, -3.092, -9.223], [-7.745, -0.012, -9.237], [-1.488, 0.028, -9.222], [-4.619, -6.165, -9.156], [-7.7, -3.07, -9.171], [-6.157, 0.022, -8.236], [-6.154, 3.047, -8.211], [-3.078, -0.019, -8.225], [-3.084, -3.048, -8.203], [-3.077, 3.075, -8.118], [-3.088, -6.165, -8.11], [-9.217, -3.066, -8.108], [-6.172, -3.082, -8.119], [-6.156, 1.532, -7.105], [-6.165, 4.591, -7.087], [-3.079, -1.531, -7.101], [-6.146, -1.51, -7.093], [-3.092, 1.509, -7.086], [-3.068, -4.59, -7.084], [-6.158, -4.62, -7.042], [-3.078, -7.695, -7.027], [-7.691, 1.544, -5.997], [-4.623, 1.529, -5.997], [-1.542, -1.545, -5.997], [-4.616, -1.528, -5.998], [-4.625, 4.606, -5.981], [-4.61, -4.608, -5.981], [-1.551, 1.528, -5.978], [-7.684, -1.527, -5.979], [-4.616, -3.068, -4.9], [-4.618, 0.001, -4.898], [-4.62, 3.068, -4.899], [-7.693, 0.01, -4.896], [-1.539, -3.079, -4.902], [-1.542, -0.009, -4.897], [-4.619, -6.157, -4.9], [-7.695, -3.079, -4.9], [-3.079, -6.157, -3.81], [-3.079, -3.079, -3.81], [-3.079, 0.0, -3.81], [-6.157, -3.079, -3.81], [-6.157, 0.0, -3.81], [-6.157, 3.079, -3.81], [0.0, 0.0, -3.81], [-6.157, -6.157, -3.81], [-3.079, -4.618, -2.721], [-3.079, -1.539, -2.721], [-3.079, 1.539, -2.721], [-6.157, -1.539, -2.721], [-6.157, 1.539, -2.721], [-6.157, 4.618, -2.721], [-3.079, -7.696, -2.721], [-6.157, -4.618, -2.721], [-7.696, -1.539, -1.633], [-1.539, -4.618, -1.633], [-1.539, -1.539, -1.633], [-4.618, -4.618, -1.633], [-4.618, -1.539, -1.633], [-4.618, 1.539, -1.633], [-7.696, -4.618, -1.633], [-1.539, 1.539, -1.633], [-7.696, 0.0, -0.544], [-1.539, -3.079, -0.544], [-1.539, 0.0, -0.544], [-4.618, -3.079, -0.544], [-4.618, 0.0, -0.544], [-4.618, 3.079, -0.544], [-7.696, -3.079, -0.544], [-4.618, -6.157, -0.544], [-6.157, -3.079, 0.544], [-6.157, 0.0, 0.544], [-6.157, 3.079, 0.544], [-3.079, -6.157, 0.544], [-3.079, -3.079, 0.544], [-3.079, 0.0, 0.544], [-6.157, -6.157, 0.544], [0.0, 0.0, 0.544], [-6.157, -1.539, 1.633], [-6.157, 1.539, 1.633], [-6.157, 4.618, 1.633], [-3.079, -4.618, 1.633], [-3.079, -1.539, 1.633], [-3.079, 1.539, 1.633], [-6.157, -4.618, 1.633], [-3.079, -7.696, 1.633], [-4.618, -4.618, 2.721], [-4.618, -1.539, 2.721], [-4.618, 1.539, 2.721], [-7.696, -1.539, 2.721], [-1.539, -4.618, 2.721], [-1.539, -1.539, 2.721], [-1.539, 1.539, 2.721], [-7.696, -4.618, 2.721], [-4.618, -3.079, 3.81], [-4.618, 0.0, 3.81], [-4.618, 3.079, 3.81], [-7.696, 0.0, 3.81], [-1.539, -3.079, 3.81], [-1.539, 0.0, 3.81], [-4.618, -6.157, 3.81], [-7.696, -3.079, 3.81], [-3.072, -6.149, 4.893], [-3.076, -3.074, 4.905], [-3.084, -0.002, 4.905], [-6.148, -3.068, 4.892], [-6.151, 0.003, 4.906], [-6.16, 3.075, 4.906], [-0.008, -0.007, 4.894], [-3.086, 3.068, 4.891], [-6.157, -4.619, 5.944], [-3.082, -7.696, 5.954], [-3.107, 1.529, 5.997], [-3.056, -4.605, 5.996], [-6.182, 4.608, 5.999], [-6.13, -1.529, 6.0], [-6.153, 1.54, 6.011], [-3.083, -1.538, 6.011], [-7.684, -4.604, 7.026], [-7.7, -1.551, 7.028], [-4.628, -4.627, 7.027], [-1.543, 1.547, 7.033], [-7.672, 1.532, 7.115], [-4.638, 1.537, 7.132], [-1.568, -1.536, 7.121], [-4.594, -1.536, 7.135], [-7.685, -3.079, 8.082], [-4.634, -6.154, 8.082], [-4.601, 3.123, 8.147], [-7.711, -0.039, 8.13], [-1.537, 0.036, 8.14], [-4.635, -3.121, 8.151], [-1.542, -3.084, 8.284], [-4.618, 0.01, 8.315], [-9.206, -3.116, 9.194], [-3.111, -6.166, 9.198], [-6.186, -3.054, 9.245], [-6.138, -6.14, 9.241], [-6.073, 3.436, 9.279], [-3.156, -3.458, 9.276], [-6.269, -0.288, 9.313], [-2.974, 0.293, 9.336], [-3.013, -7.73, 11.095], [-6.191, -4.579, 11.189], [-5.896, 4.962, 11.38], [-5.102, 2.444, 11.317], [-3.526, -5.053, 11.353], [-6.517, -1.892, 11.402], [-4.111, -2.546, 11.331], [-2.451, 2.115, 11.4], [-1.488, -2.96, 11.361], [-7.169, 0.581, 11.406], [-2.276, -0.417, 11.51], [-4.729, -0.062, 11.654], [-7.832, -2.965, 13.254], [-3.721, 1.196, 13.412], [-2.689, -3.939, 13.394], [-4.559, 3.704, 13.472], [-2.54, -6.557, 13.452], [-1.089, 0.966, 13.49], [-5.277, -3.161, 13.524], [-6.235, 2.027, 13.537], [-5.011, -5.754, 13.576], [-3.579, -1.49, 13.604], [-0.947, -1.67, 13.63], [-6.083, -0.618, 13.715], [-7.641, 0.958, 15.539], [-6.608, -4.188, 15.484], [-2.494, -0.075, 15.516], [-7.449, -1.678, 15.649], [-3.336, 2.437, 15.66], [-2.308, -2.702, 15.714], [-5.004, 0.758, 15.715], [-3.966, -4.356, 15.678], [-6.033, 5.891, 15.621], [-4.814, -1.884, 15.839], [-3.763, -7.002, 15.764], [-5.832, 3.249, 15.796], [-6.378, -0.314, 17.699], [-5.34, -5.436, 17.656], [-1.229, -1.34, 17.651], [-6.177, -2.963, 17.83], [-2.064, 1.162, 17.77], [-7.206, 2.19, 17.824], [-3.716, -0.504, 17.833], [-2.708, -5.63, 17.831], [-4.76, 4.625, 17.762], [-3.556, -3.138, 17.993], [-8.672, -2.105, 17.934], [-4.569, 1.997, 17.953]]}}, {"contact_face": "(110)", "contact_strains_percent": [3.2, -1.5], "area_angstrom2": 75.8, "formula": "C72Ir36Si80V36", "electron_barrier_eV": 0.88, "hole_barrier_eV": 1.34, "interface_energy_J_per_m2": 1.59, "k_mesh": [4, 4, 1], "largest_force_eV_per_angstrom": 0.11, "relaxation_settled": true, "thickest_mixed_layer_angstrom": 0.0, "contact_atoms": 72, "contact_atoms_over_3.6_angstrom_from_the_semiconductors": 48, "structure_from_the_learned_potential": {"lattice_angstrom": [[6.157, 6.157, 0.0], [-6.157, 6.157, 0.0], [0.924, -1.973, 34.646]], "species": ["Ir", "Ir", "Ir", "Ir", "Ir", "Ir", "V", "V", "V", "V", "V", "V", "V", "V", "V", "V", "V", "V", "Ir", "Ir", "Ir", "Ir", "Ir", "Ir", "Si", "Si", "Si", "Si", "Si", "Si", "Si", "Si", "C", "C", "C", "C", "C", "C", "C", "C", "Si", "Si", "Si", "Si", "Si", "Si", "Si", "Si", "C", "C", "C", "C", "C", "C", "C", "C", "Si", "Si", "Si", "Si", "Si", "Si", "Si", "Si", "C", "C", "C", "C", "C", "C", "C", "C", "Si", "Si", "Si", "Si", "Si", "Si", "Si", "Si", "C", "C", "C", "C", "C", "C", "C", "C", "Si", "Si", "Si", "Si", "Si", "Si", "Si", "Si", "C", "C", "C", "C", "C", "C", "C", "C", "Si", "Si", "Si", "Si", "Si", "Si", "Si", "Si", "C", "C", "C", "C", "C", "C", "C", "C", "Si", "Si", "Si", "Si", "Si", "Si", "Si", "Si", "C", "C", "C", "C", "C", "C", "C", "C", "Si", "Si", "Si", "Si", "Si", "Si", "Si", "Si", "C", "C", "C", "C", "C", "C", "C", "C", "Si", "Si", "Si", "Si", "Si", "Si", "Si", "Si", "C", "C", "C", "C", "C", "C", "C", "C", "Si", "Si", "Si", "Si", "Si", "Si", "Si", "Si", "Ir", "Ir", "Ir", "Ir", "Ir", "Ir", "V", "V", "V", "V", "V", "V", "V", "V", "V", "V", "V", "V", "Ir", "Ir", "Ir", "Ir", "Ir", "Ir", "Ir", "Ir", "Ir", "Ir", "Ir", "Ir", "V", "V", "V", "V", "V", "V", "V", "V", "V", "V", "V", "V", "Ir", "Ir", "Ir", "Ir", "Ir", "Ir"], "cartesian_positions_angstrom": [[0.05, 2.532, -14.782], [-3.028, 5.611, -14.782], [2.114, 4.622, -14.78], [-0.964, 7.701, -14.78], [4.16, 6.671, -14.725], [1.081, 9.749, -14.725], [-0.482, 5.123, -14.452], [-3.56, 8.201, -14.452], [1.598, 7.213, -14.38], [-1.48, 10.291, -14.38], [-2.529, 3.052, -14.355], [-5.607, 6.131, -14.355], [-1.537, 6.212, -12.668], [1.541, 3.134, -12.668], [-0.49, 1.126, -12.555], [-3.568, 4.204, -12.555], [0.437, 8.211, -12.542], [3.515, 5.132, -12.542], [-0.996, 3.683, -12.415], [-4.075, 6.762, -12.415], [0.963, 5.681, -12.416], [-2.115, 8.76, -12.416], [3.089, 7.704, -12.194], [0.01, 10.782, -12.194], [-1.2, 7.772, -10.401], [1.878, 4.694, -10.401], [1.178, 1.472, -10.391], [-1.901, 4.551, -10.391], [1.534, 7.728, -10.324], [4.612, 4.649, -10.324], [-1.501, 1.523, -10.293], [-4.579, 4.602, -10.293], [1.533, 3.087, -9.388], [-1.545, 6.165, -9.389], [-1.498, 9.245, -9.246], [1.581, 6.166, -9.246], [-4.66, 6.161, -9.232], [-1.582, 3.082, -9.232], [1.539, 9.235, -9.18], [4.618, 6.156, -9.18], [-3.08, 9.218, -8.226], [-0.001, 6.14, -8.226], [-3.078, 6.187, -8.22], [0.0, 3.108, -8.219], [0.008, 9.242, -8.126], [3.087, 6.164, -8.127], [3.068, 9.232, -8.121], [6.147, 6.154, -8.121], [-0.0, 4.624, -7.109], [-3.079, 7.702, -7.109], [3.068, 4.593, -7.093], [-0.01, 7.672, -7.092], [-3.07, 4.65, -7.091], [0.008, 1.571, -7.09], [-0.0, 10.776, -7.041], [3.078, 7.697, -7.041], [1.543, 1.55, -6.0], [1.535, 4.613, -6.0], [-1.543, 7.692, -6.0], [-1.535, 4.628, -6.0], [4.608, 4.609, -5.983], [1.529, 7.687, -5.982], [-4.609, 4.629, -5.981], [-1.531, 1.55, -5.981], [-1.537, 3.09, -4.9], [-1.54, 6.16, -4.902], [-4.616, 6.169, -4.9], [1.539, 3.081, -4.902], [1.536, 6.149, -4.899], [1.539, 9.236, -4.9], [-1.542, 9.228, -4.899], [4.618, 6.157, -4.9], [0.0, 0.0, -3.81], [0.0, 3.079, -3.81], [-3.079, 3.079, -3.81], [-3.079, 6.157, -3.81], [3.079, 3.079, -3.81], [3.079, 6.157, -3.81], [0.0, 6.157, -3.81], [0.0, 9.236, -3.81], [0.0, 1.539, -2.721], [0.0, 4.618, -2.721], [-3.079, 4.618, -2.721], [-3.079, 7.696, -2.721], [3.079, 4.618, -2.721], [3.079, 7.696, -2.721], [0.0, 7.696, -2.721], [0.0, 10.775, -2.721], [1.539, 10.775, -1.633], [1.539, 1.539, -1.633], [4.618, 7.696, -1.633], [-1.539, 4.618, -1.633], [-1.539, 7.696, -1.633], [4.618, 4.618, -1.633], [1.539, 4.618, -1.633], [1.539, 7.696, -1.633], [-4.618, 6.157, -0.544], [1.539, 3.079, -0.544], [-1.539, 3.079, -0.544], [-1.539, 6.157, -0.544], [-1.539, 9.236, -0.544], [4.618, 6.157, -0.544], [1.539, 6.157, -0.544], [1.539, 9.236, -0.544], [-3.079, 3.079, 0.544], [-3.079, 6.157, 0.544], [0.0, 0.0, 0.544], [0.0, 3.079, 0.544], [0.0, 6.157, 0.544], [0.0, 9.236, 0.544], [3.079, 3.079, 0.544], [3.079, 6.157, 0.544], [-3.079, 4.618, 1.633], [-3.079, 7.696, 1.633], [0.0, 1.539, 1.633], [0.0, 4.618, 1.633], [0.0, 7.696, 1.633], [0.0, 10.775, 1.633], [3.079, 4.618, 1.633], [3.079, 7.696, 1.633], [4.618, 7.696, 2.721], [-1.539, 4.618, 2.721], [-4.618, 4.618, 2.721], [1.539, 1.539, 2.721], [1.539, 4.618, 2.721], [1.539, 7.696, 2.721], [-1.539, 7.696, 2.721], [4.618, 4.618, 2.721], [-1.539, 3.079, 3.81], [-1.539, 6.157, 3.81], [-4.618, 6.157, 3.81], [1.539, 3.079, 3.81], [1.539, 6.157, 3.81], [1.539, 9.236, 3.81], [-1.539, 9.236, 3.81], [4.618, 6.157, 3.81], [-0.006, -0.011, 4.894], [0.007, 3.086, 4.894], [-3.085, 3.068, 4.894], [-3.072, 6.164, 4.893], [3.084, 3.08, 4.907], [3.075, 6.152, 4.908], [0.005, 6.159, 4.907], [-0.004, 9.23, 4.908], [-3.081, 4.616, 5.953], [-0.002, 1.537, 5.952], [0.028, 4.626, 5.999], [-3.051, 7.703, 5.999], [-0.028, 10.763, 6.001], [3.051, 7.685, 6.002], [0.003, 7.695, 6.017], [3.081, 4.616, 6.016], [-4.624, 7.684, 7.031], [-1.545, 4.605, 7.031], [-4.614, 4.622, 7.037], [-1.536, 1.544, 7.036], [1.566, 4.615, 7.128], [-1.513, 7.694, 7.127], [1.518, 7.693, 7.134], [4.596, 4.614, 7.133], [-4.621, 6.154, 8.088], [-1.543, 3.076, 8.088], [-1.54, 6.112, 8.142], [1.539, 3.034, 8.143], [4.622, 6.194, 8.155], [1.543, 9.273, 8.155], [1.542, 6.15, 8.295], [-1.536, 9.229, 8.295], [-3.099, 6.192, 9.203], [-0.02, 3.114, 9.203], [-6.128, 6.145, 9.23], [-3.049, 3.066, 9.23], [-0.069, 5.795, 9.298], [-3.147, 8.874, 9.298], [3.15, 6.502, 9.309], [0.072, 9.58, 9.309], [-3.079, 4.619, 11.097], [-0.0, 1.541, 11.097], [4.13, 5.572, 11.323], [1.052, 8.65, 11.323], [-0.946, 6.691, 11.324], [2.133, 3.612, 11.324], [3.589, 8.126, 11.447], [0.51, 11.205, 11.447], [-0.426, 4.124, 11.462], [-3.504, 7.202, 11.462], [1.584, 6.153, 11.578], [-1.494, 9.231, 11.578], [-1.575, 5.16, 13.263], [1.504, 2.081, 13.263], [2.584, 9.283, 13.282], [5.662, 6.205, 13.282], [0.492, 7.204, 13.36], [3.571, 4.125, 13.36], [-1.034, 2.61, 13.633], [-4.112, 5.688, 13.633], [3.074, 6.722, 13.688], [-0.005, 9.801, 13.688], [0.984, 4.659, 13.697], [-2.094, 7.738, 13.697], [4.611, 5.18, 15.544], [1.532, 8.259, 15.544], [2.536, 3.107, 15.554], [-0.543, 6.186, 15.554], [0.501, 1.06, 15.525], [-2.577, 4.139, 15.525], [2.04, 5.682, 15.897], [-1.038, 8.76, 15.897], [-0.02, 3.613, 15.896], [-3.099, 6.692, 15.896], [4.1, 7.74, 15.889], [1.022, 10.818, 15.889], [-2.106, 9.841, 17.659], [0.973, 6.763, 17.659], [-4.163, 7.774, 17.66], [-1.085, 4.695, 17.66], [-0.063, 11.87, 17.66], [3.015, 8.792, 17.66], [3.539, 6.24, 18.027], [0.46, 9.319, 18.027], [1.492, 4.193, 18.013], [-1.586, 7.272, 18.013], [-0.574, 2.11, 18.006], [-3.653, 5.189, 18.006]]}, "structure_relaxed_in_r2scan": {"lattice_angstrom": [[6.157, 6.157, 0.0], [-6.157, 6.157, 0.0], [0.901, -1.946, 34.64]], "species": ["Ir", "Ir", "Ir", "Ir", "Ir", "Ir", "V", "V", "V", "V", "V", "V", "V", "V", "V", "V", "V", "V", "Ir", "Ir", "Ir", "Ir", "Ir", "Ir", "Si", "Si", "Si", "Si", "Si", "Si", "Si", "Si", "C", "C", "C", "C", "C", "C", "C", "C", "Si", "Si", "Si", "Si", "Si", "Si", "Si", "Si", "C", "C", "C", "C", "C", "C", "C", "C", "Si", "Si", "Si", "Si", "Si", "Si", "Si", "Si", "C", "C", "C", "C", "C", "C", "C", "C", "Si", "Si", "Si", "Si", "Si", "Si", "Si", "Si", "C", "C", "C", "C", "C", "C", "C", "C", "Si", "Si", "Si", "Si", "Si", "Si", "Si", "Si", "C", "C", "C", "C", "C", "C", "C", "C", "Si", "Si", "Si", "Si", "Si", "Si", "Si", "Si", "C", "C", "C", "C", "C", "C", "C", "C", "Si", "Si", "Si", "Si", "Si", "Si", "Si", "Si", "C", "C", "C", "C", "C", "C", "C", "C", "Si", "Si", "Si", "Si", "Si", "Si", "Si", "Si", "C", "C", "C", "C", "C", "C", "C", "C", "Si", "Si", "Si", "Si", "Si", "Si", "Si", "Si", "C", "C", "C", "C", "C", "C", "C", "C", "Si", "Si", "Si", "Si", "Si", "Si", "Si", "Si", "Ir", "Ir", "Ir", "Ir", "Ir", "Ir", "V", "V", "V", "V", "V", "V", "V", "V", "V", "V", "V", "V", "Ir", "Ir", "Ir", "Ir", "Ir", "Ir", "Ir", "Ir", "Ir", "Ir", "Ir", "Ir", "V", "V", "V", "V", "V", "V", "V", "V", "V", "V", "V", "V", "Ir", "Ir", "Ir", "Ir", "Ir", "Ir"], "cartesian_positions_angstrom": [[0.054, 2.545, -14.771], [-3.024, 5.624, -14.771], [2.116, 4.634, -14.773], [-0.962, 7.713, -14.773], [4.151, 6.672, -14.72], [1.073, 9.75, -14.72], [-0.475, 5.136, -14.444], [-3.554, 8.214, -14.444], [1.594, 7.233, -14.362], [-1.485, 10.312, -14.362], [-2.538, 3.058, -14.341], [-5.617, 6.136, -14.341], [-1.557, 6.202, -12.713], [1.521, 3.123, -12.713], [-0.495, 1.166, -12.568], [-3.574, 4.244, -12.568], [0.442, 8.226, -12.555], [3.521, 5.147, -12.555], [-1.009, 3.712, -12.401], [-4.088, 6.791, -12.401], [0.982, 5.662, -12.399], [-2.097, 8.741, -12.399], [3.073, 7.708, -12.203], [-0.006, 10.786, -12.203], [-1.171, 7.763, -10.383], [1.907, 4.684, -10.383], [1.17, 1.467, -10.376], [-1.909, 4.545, -10.376], [1.531, 7.726, -10.317], [4.61, 4.647, -10.317], [-1.504, 1.509, -10.301], [-4.582, 4.587, -10.301], [1.534, 3.08, -9.376], [-1.544, 6.158, -9.376], [-1.495, 9.241, -9.24], [1.584, 6.162, -9.239], [-4.662, 6.149, -9.228], [-1.583, 3.07, -9.227], [1.541, 9.233, -9.171], [4.619, 6.155, -9.171], [-3.075, 9.205, -8.218], [0.004, 6.127, -8.218], [-3.084, 6.19, -8.212], [-0.006, 3.111, -8.212], [0.013, 9.24, -8.121], [3.091, 6.161, -8.121], [3.069, 9.228, -8.117], [6.148, 6.148, -8.117], [-0.0, 4.62, -7.096], [-3.079, 7.698, -7.096], [3.07, 4.589, -7.091], [-0.008, 7.668, -7.092], [-3.069, 4.646, -7.088], [0.008, 1.566, -7.088], [-0.0, 10.773, -7.037], [3.078, 7.694, -7.038], [1.541, 1.547, -5.996], [1.537, 4.611, -5.997], [-1.541, 7.689, -5.998], [-1.537, 4.626, -5.996], [4.608, 4.606, -5.982], [1.53, 7.685, -5.982], [-4.608, 4.628, -5.981], [-1.531, 1.549, -5.981], [-1.537, 3.087, -4.898], [-1.54, 6.158, -4.9], [-4.616, 6.166, -4.898], [1.539, 3.079, -4.9], [1.538, 6.148, -4.898], [1.539, 9.235, -4.9], [-1.541, 9.226, -4.898], [4.618, 6.156, -4.9], [0.0, 0.0, -3.81], [0.0, 3.079, -3.81], [-3.079, 3.079, -3.81], [-3.079, 6.157, -3.81], [3.079, 3.079, -3.81], [3.079, 6.157, -3.81], [0.0, 6.157, -3.81], [0.0, 9.236, -3.81], [0.0, 1.539, -2.721], [0.0, 4.618, -2.721], [-3.079, 4.618, -2.721], [-3.079, 7.696, -2.721], [3.079, 4.618, -2.721], [3.079, 7.696, -2.721], [0.0, 7.696, -2.721], [0.0, 10.775, -2.721], [1.539, 10.775, -1.633], [1.539, 1.539, -1.633], [4.618, 7.696, -1.633], [-1.539, 4.618, -1.633], [-1.539, 7.696, -1.633], [4.618, 4.618, -1.633], [1.539, 4.618, -1.633], [1.539, 7.696, -1.633], [-4.618, 6.157, -0.544], [1.539, 3.079, -0.544], [-1.539, 3.079, -0.544], [-1.539, 6.157, -0.544], [-1.539, 9.236, -0.544], [4.618, 6.157, -0.544], [1.539, 6.157, -0.544], [1.539, 9.236, -0.544], [-3.079, 3.079, 0.544], [-3.079, 6.157, 0.544], [0.0, 0.0, 0.544], [0.0, 3.079, 0.544], [0.0, 6.157, 0.544], [0.0, 9.236, 0.544], [3.079, 3.079, 0.544], [3.079, 6.157, 0.544], [-3.079, 4.618, 1.633], [-3.079, 7.696, 1.633], [0.0, 1.539, 1.633], [0.0, 4.618, 1.633], [0.0, 7.696, 1.633], [0.0, 10.775, 1.633], [3.079, 4.618, 1.633], [3.079, 7.696, 1.633], [4.618, 7.696, 2.721], [-1.539, 4.618, 2.721], [-4.618, 4.618, 2.721], [1.539, 1.539, 2.721], [1.539, 4.618, 2.721], [1.539, 7.696, 2.721], [-1.539, 7.696, 2.721], [4.618, 4.618, 2.721], [-1.539, 3.079, 3.81], [-1.539, 6.157, 3.81], [-4.618, 6.157, 3.81], [1.539, 3.079, 3.81], [1.539, 6.157, 3.81], [1.539, 9.236, 3.81], [-1.539, 9.236, 3.81], [4.618, 6.157, 3.81], [-0.008, -0.01, 4.894], [0.007, 3.086, 4.893], [-3.087, 3.069, 4.894], [-3.072, 6.165, 4.893], [3.084, 3.079, 4.906], [3.074, 6.154, 4.906], [0.005, 6.157, 4.906], [-0.005, 9.233, 4.906], [-3.082, 4.616, 5.949], [-0.003, 1.538, 5.949], [0.027, 4.625, 6.0], [-3.053, 7.704, 5.999], [-0.028, 10.765, 6.002], [3.051, 7.686, 6.001], [0.002, 7.694, 6.006], [3.08, 4.616, 6.006], [-4.628, 7.685, 7.028], [-1.549, 4.606, 7.028], [-4.614, 4.628, 7.032], [-1.536, 1.55, 7.032], [1.571, 4.61, 7.122], [-1.508, 7.688, 7.122], [1.509, 7.698, 7.127], [4.587, 4.619, 7.128], [-4.621, 6.156, 8.082], [-1.542, 3.078, 8.082], [-1.549, 6.111, 8.138], [1.53, 3.032, 8.138], [4.622, 6.199, 8.15], [1.543, 9.278, 8.15], [1.539, 6.15, 8.286], [-1.539, 9.228, 8.286], [-3.11, 6.189, 9.212], [-0.031, 3.11, 9.212], [-6.13, 6.145, 9.228], [-3.051, 3.066, 9.228], [-0.074, 5.785, 9.286], [-3.153, 8.864, 9.286], [3.144, 6.52, 9.294], [0.065, 9.599, 9.294], [-3.071, 4.604, 11.113], [0.007, 1.526, 11.113], [4.116, 5.59, 11.312], [1.037, 8.669, 11.312], [-0.909, 6.677, 11.315], [2.17, 3.598, 11.315], [3.604, 8.129, 11.464], [0.525, 11.207, 11.464], [-0.377, 4.115, 11.478], [-3.456, 7.193, 11.478], [1.58, 6.129, 11.626], [-1.498, 9.207, 11.626], [-1.563, 5.146, 13.255], [1.516, 2.067, 13.255], [2.611, 9.279, 13.27], [5.69, 6.2, 13.27], [0.514, 7.21, 13.358], [3.592, 4.131, 13.358], [-1.027, 2.599, 13.633], [-4.106, 5.678, 13.633], [3.09, 6.724, 13.683], [0.011, 9.802, 13.683], [1.003, 4.658, 13.684], [-2.075, 7.737, 13.684], [4.617, 5.182, 15.546], [1.539, 8.26, 15.546], [2.541, 3.119, 15.553], [-0.538, 6.197, 15.553], [0.507, 1.064, 15.535], [-2.571, 4.142, 15.535], [2.041, 5.693, 15.899], [-1.038, 8.771, 15.899], [-0.026, 3.628, 15.894], [-3.105, 6.707, 15.894], [4.096, 7.751, 15.898], [1.018, 10.83, 15.898], [-2.112, 9.848, 17.652], [0.966, 6.77, 17.652], [-4.168, 7.793, 17.651], [-1.089, 4.714, 17.651], [-0.066, 11.881, 17.661], [3.013, 8.802, 17.661], [3.525, 6.26, 18.018], [0.446, 9.338, 18.018], [1.473, 4.215, 18.005], [-1.605, 7.294, 18.005], [-0.581, 2.132, 18.003], [-3.659, 5.211, 18.003]]}}, {"contact_face": "(010)", "contact_strains_percent": [-2.1, -4.1], "area_angstrom2": 75.8, "formula": "C72Ir50Si80V40", "electron_barrier_eV": 0.69, "hole_barrier_eV": 1.53, "interface_energy_J_per_m2": 1.73, "k_mesh": [4, 2, 1], "largest_force_eV_per_angstrom": 0.156, "relaxation_settled": false, "thickest_mixed_layer_angstrom": 0.0, "contact_atoms": 90, "contact_atoms_over_3.6_angstrom_from_the_semiconductors": 68, "structure_from_the_learned_potential": {"lattice_angstrom": [[6.157, 0.0, 0.0], [0.0, 12.314, 0.0], [0.225, -2.208, 37.786]], "species": ["V", "V", "V", "V", "V", "V", "V", "V", "V", "V", "Ir", "Ir", "Ir", "Ir", "Ir", "Ir", "Ir", "Ir", "Ir", "Ir", "Si", "Si", "Si", "Si", "Si", "Si", "Si", "Si", "C", "C", "C", "C", "C", "C", "C", "C", "Si", "Si", "Si", "Si", "Si", "Si", "Si", "Si", "C", "C", "C", "C", "C", "C", "C", "C", "Si", "Si", "Si", "Si", "Si", "Si", "Si", "Si", "C", "C", "C", "C", "C", "C", "C", "C", "Si", "Si", "Si", "Si", "Si", "Si", "Si", "Si", "C", "C", "C", "C", "C", "C", "C", "C", "Si", "Si", "Si", "Si", "Si", "Si", "Si", "Si", "C", "C", "C", "C", "C", "C", "C", "C", "Si", "Si", "Si", "Si", "Si", "Si", "Si", "Si", "C", "C", "C", "C", "C", "C", "C", "C", "Si", "Si", "Si", "Si", "Si", "Si", "Si", "Si", "C", "C", "C", "C", "C", "C", "C", "C", "Si", "Si", "Si", "Si", "Si", "Si", "Si", "Si", "C", "C", "C", "C", "C", "C", "C", "C", "Si", "Si", "Si", "Si", "Si", "Si", "Si", "Si", "C", "C", "C", "C", "C", "C", "C", "C", "Si", "Si", "Si", "Si", "Si", "Si", "Si", "Si", "Ir", "Ir", "Ir", "Ir", "Ir", "Ir", "Ir", "Ir", "Ir", "Ir", "V", "V", "V", "V", "V", "V", "V", "V", "V", "V", "Ir", "Ir", "Ir", "Ir", "Ir", "Ir", "Ir", "Ir", "Ir", "Ir", "V", "V", "V", "V", "V", "V", "V", "V", "V", "V", "Ir", "Ir", "Ir", "Ir", "Ir", "Ir", "Ir", "Ir", "Ir", "Ir", "V", "V", "V", "V", "V", "V", "V", "V", "V", "V", "Ir", "Ir", "Ir", "Ir", "Ir", "Ir", "Ir", "Ir", "Ir", "Ir"], "cartesian_positions_angstrom": [[0.874, 2.618, -14.123], [4.654, 7.635, -14.052], [4.682, 1.574, -14.127], [3.515, 3.814, -14.1], [2.322, 6.552, -14.032], [3.509, 10.0, -14.022], [5.803, 5.315, -14.064], [5.891, 11.58, -14.044], [0.921, 8.782, -14.005], [2.301, 0.479, -14.052], [1.604, 4.579, -12.647], [1.618, 10.776, -12.622], [5.306, 9.565, -12.389], [4.081, 11.95, -12.39], [5.3, 3.399, -12.391], [4.054, 5.757, -12.338], [0.331, 7.095, -12.23], [2.86, 2.087, -12.228], [0.331, 0.989, -12.24], [2.859, 8.231, -12.218], [4.641, 7.711, -10.537], [4.637, 1.541, -10.537], [1.239, 4.615, -10.338], [4.895, 10.794, -10.31], [1.56, 7.694, -10.295], [1.564, 1.536, -10.296], [4.909, 4.624, -10.289], [1.238, 10.778, -10.325], [4.635, 6.203, -9.279], [4.602, 9.223, -9.278], [4.635, 0.046, -9.276], [4.604, 3.057, -9.274], [1.56, 6.151, -9.241], [1.512, 3.08, -9.242], [1.508, 9.237, -9.24], [1.56, -0.003, -9.234], [3.103, 6.155, -8.186], [3.078, 9.238, -8.192], [3.078, 3.08, -8.192], [3.104, 12.312, -8.182], [0.004, 6.18, -8.165], [6.133, 3.068, -8.159], [6.159, 0.024, -8.163], [6.128, 9.229, -8.159], [3.087, 4.616, -7.092], [6.151, 4.626, -7.086], [3.078, 7.697, -7.091], [3.086, 10.773, -7.09], [6.149, 10.784, -7.085], [3.078, 1.54, -7.089], [6.153, 7.704, -7.064], [6.154, 1.545, -7.062], [1.542, 4.62, -5.999], [1.54, 10.777, -5.999], [4.617, 4.62, -5.99], [1.543, 7.699, -5.991], [4.616, 10.776, -5.989], [1.543, 1.541, -5.99], [4.612, 7.698, -5.987], [4.612, 1.541, -5.986], [1.54, -0.0, -4.901], [1.541, 3.082, -4.902], [1.54, 6.158, -4.902], [1.541, 9.24, -4.902], [4.615, 0.001, -4.898], [4.617, 3.081, -4.898], [4.615, 6.158, -4.898], [4.616, 9.237, -4.898], [3.079, 9.236, -3.81], [3.079, 0.0, -3.81], [3.079, 3.079, -3.81], [3.079, 6.157, -3.81], [6.157, 9.236, -3.81], [6.157, 0.0, -3.81], [6.157, 3.079, -3.81], [0.0, 6.157, -3.81], [3.079, 10.775, -2.721], [3.079, 1.539, -2.721], [3.079, 4.618, -2.721], [3.079, 7.696, -2.721], [6.157, 10.775, -2.721], [6.157, 1.539, -2.721], [6.157, 4.618, -2.721], [0.0, 7.696, -2.721], [4.618, 7.696, -1.633], [4.618, 10.775, -1.633], [4.618, 1.539, -1.633], [4.618, 4.618, -1.633], [1.539, 7.696, -1.633], [1.539, 10.775, -1.633], [1.539, 1.539, -1.633], [1.539, 4.618, -1.633], [4.618, 9.236, -0.544], [4.618, 0.0, -0.544], [4.618, 3.079, -0.544], [4.618, 6.157, -0.544], [1.539, 9.236, -0.544], [1.539, 0.0, -0.544], [1.539, 3.079, -0.544], [1.539, 6.157, -0.544], [0.0, 6.157, 0.544], [0.0, 9.236, 0.544], [0.0, 0.0, 0.544], [0.0, 3.079, 0.544], [3.079, 6.157, 0.544], [3.079, 9.236, 0.544], [3.079, 0.0, 0.544], [3.079, 3.079, 0.544], [0.0, 7.696, 1.633], [0.0, 10.775, 1.633], [0.0, 1.539, 1.633], [0.0, 4.618, 1.633], [3.079, 7.696, 1.633], [3.079, 10.775, 1.633], [3.079, 1.539, 1.633], [3.079, 4.618, 1.633], [1.539, 4.618, 2.721], [1.539, 7.696, 2.721], [1.539, 10.775, 2.721], [1.539, 1.539, 2.721], [4.618, 4.618, 2.721], [4.618, 7.696, 2.721], [4.618, 10.775, 2.721], [4.618, 1.539, 2.721], [1.539, 6.157, 3.81], [1.539, 9.236, 3.81], [1.539, 0.0, 3.81], [1.539, 3.079, 3.81], [4.618, 6.157, 3.81], [4.618, 9.236, 3.81], [4.618, 0.0, 3.81], [4.618, 3.079, 3.81], [3.079, 3.076, 4.901], [3.079, 6.152, 4.906], [3.079, 9.235, 4.9], [3.079, -0.002, 4.908], [6.158, 3.082, 4.898], [6.157, 6.151, 4.9], [6.157, 9.239, 4.898], [0.0, -0.006, 4.9], [0.004, 1.54, 5.973], [6.159, 7.696, 5.973], [-0.002, 4.616, 6.0], [3.084, 1.543, 5.998], [3.074, 4.607, 6.0], [6.155, 10.773, 5.999], [3.084, 7.7, 5.994], [3.074, 10.765, 6.0], [1.528, 7.717, 7.068], [4.64, 1.532, 7.076], [1.527, 1.565, 7.073], [4.612, 4.59, 7.094], [4.635, 7.688, 7.075], [1.538, 10.774, 7.1], [1.539, 4.616, 7.103], [4.613, 10.746, 7.094], [1.533, 0.024, 8.151], [4.611, 12.287, 8.149], [1.537, 6.182, 8.151], [4.603, 6.132, 8.149], [4.662, 3.058, 8.184], [1.518, 9.246, 8.181], [1.52, 3.092, 8.19], [4.658, 9.214, 8.186], [3.074, 0.299, 9.232], [6.147, 6.134, 9.199], [3.084, 8.943, 9.205], [3.097, 2.797, 9.215], [6.151, 12.276, 9.212], [3.071, 6.452, 9.25], [0.001, 3.066, 9.448], [0.01, 9.197, 9.44], [0.544, 4.842, 11.128], [5.584, 7.353, 11.151], [0.538, 10.969, 11.134], [5.584, 1.203, 11.14], [4.238, 9.744, 11.268], [1.863, 2.399, 11.29], [4.23, 3.649, 11.29], [1.863, 8.514, 11.293], [3.054, 12.216, 11.522], [3.061, 6.082, 11.556], [5.02, 11.495, 12.916], [2.31, 10.281, 12.954], [3.804, 1.838, 12.908], [1.102, 0.631, 12.928], [5.089, 5.439, 12.988], [6.132, 9.111, 13.016], [-0.004, 3.067, 12.978], [1.066, 6.792, 13.03], [3.847, 7.982, 13.004], [2.256, 4.207, 12.975], [1.829, 8.584, 14.848], [3.069, 6.076, 14.631], [0.6, 11.039, 14.753], [5.506, 1.139, 14.72], [4.28, 3.596, 14.729], [5.541, 7.32, 14.969], [0.594, 4.821, 14.935], [4.296, 9.809, 14.828], [3.061, 12.24, 14.593], [1.818, 2.361, 14.778], [3.616, 7.953, 16.518], [4.776, 5.339, 16.526], [2.47, 10.645, 16.56], [1.198, 0.512, 16.591], [6.069, 2.785, 16.572], [0.005, 9.384, 16.562], [1.36, 6.674, 16.516], [4.89, 11.778, 16.596], [3.659, 1.653, 16.579], [2.551, 4.12, 16.537], [5.544, 7.316, 18.114], [0.596, 4.84, 18.165], [4.294, 9.775, 18.287], [3.053, 12.228, 18.523], [1.815, 2.394, 18.347], [3.072, 6.085, 18.312], [4.29, 3.627, 18.412], [1.835, 8.567, 18.229], [0.605, 11.01, 18.487], [5.496, 1.168, 18.561], [1.214, 6.734, 20.097], [2.356, 4.346, 20.123], [6.147, 8.945, 20.113], [4.884, 11.454, 20.151], [3.563, 1.914, 20.175], [3.705, 7.882, 20.114], [4.971, 5.612, 20.104], [2.439, 10.131, 20.156], [1.243, 0.645, 20.171], [0.057, 3.198, 20.138], [3.062, 6.098, 21.909], [4.288, 3.655, 21.856], [1.833, 8.543, 22.095], [0.604, 10.989, 21.785], [5.501, 1.17, 21.752], [0.607, 4.875, 21.952], [1.819, 2.405, 22.07], [5.542, 7.319, 21.986], [4.292, 9.75, 21.949], [3.055, 12.221, 21.782]]}, "structure_relaxed_in_r2scan": {"lattice_angstrom": [[6.157, 0.0, 0.0], [0.0, 12.314, 0.0], [0.3, -2.357, 37.814]], "species": ["V", "V", "V", "V", "V", "V", "V", "V", "V", "V", "Ir", "Ir", "Ir", "Ir", "Ir", "Ir", "Ir", "Ir", "Ir", "Ir", "Si", "Si", "Si", "Si", "Si", "Si", "Si", "Si", "C", "C", "C", "C", "C", "C", "C", "C", "Si", "Si", "Si", "Si", "Si", "Si", "Si", "Si", "C", "C", "C", "C", "C", "C", "C", "C", "Si", "Si", "Si", "Si", "Si", "Si", "Si", "Si", "C", "C", "C", "C", "C", "C", "C", "C", "Si", "Si", "Si", "Si", "Si", "Si", "Si", "Si", "C", "C", "C", "C", "C", "C", "C", "C", "Si", "Si", "Si", "Si", "Si", "Si", "Si", "Si", "C", "C", "C", "C", "C", "C", "C", "C", "Si", "Si", "Si", "Si", "Si", "Si", "Si", "Si", "C", "C", "C", "C", "C", "C", "C", "C", "Si", "Si", "Si", "Si", "Si", "Si", "Si", "Si", "C", "C", "C", "C", "C", "C", "C", "C", "Si", "Si", "Si", "Si", "Si", "Si", "Si", "Si", "C", "C", "C", "C", "C", "C", "C", "C", "Si", "Si", "Si", "Si", "Si", "Si", "Si", "Si", "C", "C", "C", "C", "C", "C", "C", "C", "Si", "Si", "Si", "Si", "Si", "Si", "Si", "Si", "Ir", "Ir", "Ir", "Ir", "Ir", "Ir", "Ir", "Ir", "Ir", "Ir", "V", "V", "V", "V", "V", "V", "V", "V", "V", "V", "Ir", "Ir", "Ir", "Ir", "Ir", "Ir", "Ir", "Ir", "Ir", "Ir", "V", "V", "V", "V", "V", "V", "V", "V", "V", "V", "Ir", "Ir", "Ir", "Ir", "Ir", "Ir", "Ir", "Ir", "Ir", "Ir", "V", "V", "V", "V", "V", "V", "V", "V", "V", "V", "Ir", "Ir", "Ir", "Ir", "Ir", "Ir", "Ir", "Ir", "Ir", "Ir"], "cartesian_positions_angstrom": [[0.92, 2.783, -14.139], [4.673, 7.765, -14.04], [4.665, 1.732, -14.152], [3.53, 3.976, -14.12], [2.375, 6.563, -14.023], [3.505, 10.256, -14.011], [5.823, 5.294, -14.066], [5.897, 11.729, -14.017], [0.902, 8.936, -14.018], [2.292, 0.632, -14.04], [1.626, 4.67, -12.602], [1.616, 10.886, -12.606], [5.303, 9.702, -12.404], [4.073, 12.084, -12.339], [5.315, 3.519, -12.383], [4.077, 5.889, -12.307], [0.343, 7.199, -12.288], [2.886, 2.21, -12.185], [0.318, 1.113, -12.275], [2.872, 8.334, -12.249], [4.659, 7.771, -10.577], [4.667, 1.538, -10.516], [1.279, 4.606, -10.316], [4.812, 10.785, -10.324], [1.562, 7.707, -10.345], [1.542, 1.52, -10.316], [4.88, 4.604, -10.286], [1.332, 10.779, -10.325], [4.636, 6.225, -9.324], [4.593, 9.233, -9.269], [4.649, 0.035, -9.266], [4.604, 3.048, -9.265], [1.556, 6.166, -9.266], [1.522, 3.066, -9.24], [1.515, 9.234, -9.247], [1.566, -0.009, -9.228], [3.1, 6.158, -8.209], [3.072, 9.229, -8.178], [3.075, 3.068, -8.186], [3.11, 12.3, -8.17], [0.008, 6.189, -8.186], [6.141, 3.06, -8.156], [6.171, 0.018, -8.154], [6.13, 9.228, -8.164], [3.091, 4.621, -7.111], [6.148, 4.63, -7.101], [3.077, 7.686, -7.095], [3.09, 10.764, -7.083], [6.154, 10.777, -7.084], [3.084, 1.532, -7.084], [6.149, 7.699, -7.072], [6.16, 1.537, -7.06], [1.546, 4.622, -6.009], [1.545, 10.774, -5.996], [4.614, 4.62, -5.996], [1.543, 7.698, -5.992], [4.618, 10.77, -5.985], [1.548, 1.538, -5.984], [4.608, 7.694, -5.989], [4.616, 1.54, -5.982], [1.54, -0.003, -4.9], [1.542, 3.084, -4.907], [1.538, 6.157, -4.908], [1.54, 9.239, -4.902], [4.617, -0.001, -4.899], [4.618, 3.082, -4.9], [4.616, 6.156, -4.901], [4.618, 9.231, -4.898], [3.079, 9.236, -3.81], [3.079, 0.0, -3.81], [3.079, 3.079, -3.81], [3.079, 6.157, -3.81], [6.157, 9.236, -3.81], [6.157, 0.0, -3.81], [6.157, 3.079, -3.81], [0.0, 6.157, -3.81], [3.079, 10.775, -2.721], [3.079, 1.539, -2.721], [3.079, 4.618, -2.721], [3.079, 7.696, -2.721], [6.157, 10.775, -2.721], [6.157, 1.539, -2.721], [6.157, 4.618, -2.721], [0.0, 7.696, -2.721], [4.618, 7.696, -1.633], [4.618, 10.775, -1.633], [4.618, 1.539, -1.633], [4.618, 4.618, -1.633], [1.539, 7.696, -1.633], [1.539, 10.775, -1.633], [1.539, 1.539, -1.633], [1.539, 4.618, -1.633], [4.618, 9.236, -0.544], [4.618, 0.0, -0.544], [4.618, 3.079, -0.544], [4.618, 6.157, -0.544], [1.539, 9.236, -0.544], [1.539, 0.0, -0.544], [1.539, 3.079, -0.544], [1.539, 6.157, -0.544], [0.0, 6.157, 0.544], [0.0, 9.236, 0.544], [0.0, 0.0, 0.544], [0.0, 3.079, 0.544], [3.079, 6.157, 0.544], [3.079, 9.236, 0.544], [3.079, 0.0, 0.544], [3.079, 3.079, 0.544], [0.0, 7.696, 1.633], [0.0, 10.775, 1.633], [0.0, 1.539, 1.633], [0.0, 4.618, 1.633], [3.079, 7.696, 1.633], [3.079, 10.775, 1.633], [3.079, 1.539, 1.633], [3.079, 4.618, 1.633], [1.539, 4.618, 2.721], [1.539, 7.696, 2.721], [1.539, 10.775, 2.721], [1.539, 1.539, 2.721], [4.618, 4.618, 2.721], [4.618, 7.696, 2.721], [4.618, 10.775, 2.721], [4.618, 1.539, 2.721], [1.539, 6.157, 3.81], [1.539, 9.236, 3.81], [1.539, 0.0, 3.81], [1.539, 3.079, 3.81], [4.618, 6.157, 3.81], [4.618, 9.236, 3.81], [4.618, 0.0, 3.81], [4.618, 3.079, 3.81], [3.079, 3.077, 4.901], [3.08, 6.149, 4.905], [3.078, 9.232, 4.9], [3.08, -0.007, 4.907], [6.157, 3.081, 4.898], [6.155, 6.148, 4.895], [6.157, 9.238, 4.895], [-0.001, -0.005, 4.9], [0.002, 1.54, 5.983], [6.154, 7.695, 5.971], [-0.004, 4.616, 6.0], [3.082, 1.54, 6.0], [3.07, 4.606, 6.003], [6.154, 10.772, 5.998], [3.087, 7.697, 5.997], [3.072, 10.762, 6.003], [1.524, 7.714, 7.058], [4.638, 1.523, 7.081], [1.529, 1.564, 7.078], [4.609, 4.585, 7.094], [4.642, 7.678, 7.076], [1.531, 10.779, 7.095], [1.532, 4.619, 7.099], [4.612, 10.748, 7.094], [1.531, 0.025, 8.156], [4.612, 12.288, 8.164], [1.525, 6.181, 8.142], [4.611, 6.129, 8.149], [4.659, 3.046, 8.195], [1.519, 9.245, 8.165], [1.521, 3.094, 8.192], [4.665, 9.212, 8.195], [3.068, 0.18, 9.253], [6.148, 6.14, 9.237], [3.072, 8.99, 9.204], [3.085, 2.912, 9.248], [6.154, 12.291, 9.258], [3.067, 6.399, 9.228], [0.008, 3.041, 9.473], [0.035, 9.17, 9.452], [0.621, 4.807, 11.131], [5.646, 7.34, 11.203], [0.603, 10.935, 11.138], [5.65, 1.177, 11.215], [4.334, 9.712, 11.241], [1.953, 2.351, 11.29], [4.316, 3.621, 11.284], [1.932, 8.494, 11.272], [3.12, 12.179, 11.523], [3.121, 6.054, 11.504], [5.047, 11.416, 12.896], [2.448, 10.213, 12.962], [3.842, 1.823, 12.921], [1.22, 0.579, 12.941], [5.11, 5.438, 12.978], [6.258, 9.072, 13.056], [0.092, 3.048, 12.969], [1.201, 6.8, 13.028], [3.86, 7.942, 12.986], [2.416, 4.216, 12.967], [1.906, 8.55, 14.944], [3.15, 6.057, 14.703], [0.685, 11.01, 14.739], [5.597, 1.125, 14.705], [4.366, 3.584, 14.739], [5.627, 7.29, 14.925], [0.675, 4.811, 14.847], [4.372, 9.777, 14.815], [3.147, 12.218, 14.605], [1.903, 2.347, 14.752], [3.766, 7.922, 16.541], [4.922, 5.33, 16.541], [2.549, 10.598, 16.567], [1.289, 0.518, 16.584], [6.201, 2.836, 16.564], [0.047, 9.32, 16.563], [1.35, 6.603, 16.55], [4.971, 11.749, 16.587], [3.755, 1.652, 16.58], [2.584, 4.089, 16.548], [5.614, 7.287, 18.216], [0.678, 4.817, 18.268], [4.369, 9.749, 18.332], [3.143, 12.206, 18.532], [1.9, 2.374, 18.394], [3.153, 6.052, 18.307], [4.371, 3.605, 18.407], [1.913, 8.533, 18.209], [0.685, 10.974, 18.442], [5.588, 1.141, 18.524], [1.314, 6.717, 20.155], [2.459, 4.358, 20.171], [6.258, 8.954, 20.143], [4.981, 11.433, 20.149], [3.715, 1.89, 20.169], [3.764, 7.85, 20.14], [5.008, 5.565, 20.162], [2.5, 10.124, 20.17], [1.302, 0.552, 20.16], [0.127, 3.148, 20.171], [3.153, 6.079, 22.015], [4.376, 3.626, 21.909], [1.905, 8.529, 22.132], [0.685, 10.974, 21.847], [5.589, 1.138, 21.767], [0.697, 4.834, 22.029], [1.908, 2.374, 22.008], [5.622, 7.297, 22.014], [4.376, 9.733, 21.974], [3.14, 12.2, 21.775]]}}], "notes_on_the_results": {"notes": ["the relaxation of cell 3 stopped before it had settled, so those values aren't a fully relaxed interface's", "the search could add or remove atoms at the chemical potentials given, as if from a reservoir, and the interface energy includes what that gained; had the two crystals been their only source, with pure elements left over, the same cells would give 2.22 J/m², or less if those elements reacted in turn"]}, "run_times": ["structure search with the learned potential PET-MAD, 7 runs (168 to 242 atoms): 699 to 1,582 s each on 16 vCPUs (AMD EPYC, Intel Xeon).", "r²SCAN relaxation in our DFT code, 3 runs (224 to 242 atoms): 181 to 1,155 s each on 16 vCPUs (AMD EPYC).", "r²SCAN single point in our DFT code (224 atoms): 1,797 s on 16 vCPUs (AMD EPYC).", "r²SCAN single point in our DFT code, 2 runs (224 to 242 atoms): 225 to 300 s each on 16 vCPUs (AMD EPYC)."]}